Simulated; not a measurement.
{"formula": "AgPO2F2", "space_group": "C2/c", "property": "effective masses", "method": {"name": "r²SCAN without spin–orbit coupling or phonons, as the bare bands' conductivity masses, averaged over each edge's carriers at 300 K", "program": "The DFT code and BoltzTraP2 26.3.1", "known_error": "We have no test on bands as narrow as its holes', whose masses depend strongly on the functional, and whose real carriers often hop as small polarons, while in our tests the electrons' masses of 12 semiconductors were 8% off HSE06's."}, "notes": ["A carrier's mass is the harmonic mean over directions.", "The distance to the next band is the least at one k-point, among the states within 0.1 eV of the edge.", "Values are capped at 50 mₑ. A heavier mass is only rough, and the interpolation's noise can make it far too light.", "Coordinates of k are in the reciprocal axes of the conventional cell.", "The remaining notes are on the crystal's structure and ground state.", "r²SCAN puts Cu's and Ag's filled d levels too high, so such a compound's gap is typically 0.8 to 1.5 eV too narrow, and can close."], "structure": {"cell": {"a": 11.615, "b": 24.221, "c": 5.985, "beta": 116.49}, "sites": [["Ag", "8f", 0.0715, 0.0585, 0.0291], ["Ag", "8f", 0.1634, 0.1875, 0.8926], ["P", "4e", 0, 0.1882, 0.25], ["P", "4e", 0, 0.6851, 0.25], ["P", "8f", 0.241, 0.0686, 0.687], ["O", "8f", 0.0034, 0.1574, 0.0375], ["O", "8f", 0.123, 0.2838, 0.8693], ["O", "8f", 0.1351, 0.0383, 0.4774], ["O", "8f", 0.2202, 0.0899, 0.8991], ["F", "8f", 0.0065, 0.3565, 0.559], ["F", "8f", 0.1136, 0.2297, 0.355], ["F", "8f", 0.1367, 0.4673, 0.2137], ["F", "8f", 0.2163, 0.3831, 0.4291]], "relaxed_in": "r²SCAN", "starting_structure": "a calculated one from the Materials Project"}, "values": {"electron_mass_mₑ": 0.98, "electron_masses_by_direction_mₑ": {"at 2° from c": 0.75, "along b": 0.98, "at 2° from the normal to the bc plane": 1.4}, "electron_density_of_states_mass_mₑ": 0.94, "effective_density_of_conduction_states_at_300_K_per_cm3": 2.3e+19, "conduction_bottom_at": "Γ", "distance_to_the_next_conduction_band_eV": 0.9, "hole_mass_mₑ": 5.0, "hole_masses_by_direction_mₑ": {"at 5° from the normal to the bc plane": 1.8, "at 5° from c": 46, "along b": "over 50"}, "hole_density_of_states_mass_mₑ": 7.7, "effective_density_of_valence_states_at_300_K_per_cm3": 5.3e+20, "valence_top_at": "zone-boundary point k = (0.5, 0.5, −0.5)", "distance_to_the_next_valence_band_eV": 0.09}, "ground_state": {"method": "r²SCAN", "program": "dft", "energy_above_hull_meV_per_atom": 0, "magnetic_order": "none"}, "notes_on_the_results": {"notes": ["Holes, whose edge lies at the zone-boundary point k = (0.5, 0.5, −0.5): 1.75 mₑ at 5° from the normal to the bc plane, 45.9 at 5° from c and over 11000 along b, with a harmonic mean of 5.05. Their density-of-states mass, with all bands and valleys, is 7.67 mₑ. At the edge's own wavevector, the next band lies 0.31 eV lower. Among the states within 0.1 eV of the edge, that vertical distance falls to about 0.09 eV."]}, "run_times": {"this_property": ["r²SCAN single point with band energies, 6 runs (48 atoms, 12 k-points): from 11 s (bands at 1 k-point) to 97 s (bands at 320 k-points) on 16 vCPUs (AMD EPYC), summing to 6.6 min.", "BoltzTraP2, band interpolation and Boltzmann transport (48 atoms, 5 bands, 467 irreducible k-points): 4 s on 4 vCPUs (AMD EPYC).", "Together these used 1.8 vCPU-hours."]}}